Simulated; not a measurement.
{"formula": "Ba2ScMg2Bi4", "space_group": "C2/m", "property": "electric field gradients and quadrupole couplings", "method": {"name": "r²SCAN+rVV10", "program": "dft", "known_error": "In our tests on 74 crystals, 83 quadrupole couplings of various elements lay typically 10% from the measured ones, and within 25% four times in five, though small ones can be far off."}, "notes": ["The gradients are for atoms at rest. Vzz is the tensor's principal value of largest size. A coupling is the size of eQVzz/h, for the isotope's tabulated quadrupole moment Q (Stone, IAEA, INDC(NDS)-0833, 2021, and for Bi arXiv:2503.19488). A site's number counts its element's sites in the structure's order. The gradients are calculated with harder PAW data than usual, which can change the gradients at elements other than Bi by about a tenth.", "Spin–orbit coupling is left out, which can move the gradients at and beside Bi. In our tests it moved some heavy elements' by next to nothing, and Bi's in Bi₂Se₃ by over half."], "caution": "Some of these results are doubtful; see the notes after them.", "values": {"sites": {"Ba": {"Vzz_1e21_V_per_m2": 1.27, "asymmetry": 0.91, "isotope": "137Ba", "quadrupole_coupling_size_MHz": 7.26, "highest_NQR_line_MHz": 4.11}, "Sc": {"Vzz_1e21_V_per_m2": -1.37, "asymmetry": 0.61, "isotope": "45Sc", "quadrupole_coupling_size_MHz": 7.27, "highest_NQR_line_MHz": 1.5}, "Mg": {"Vzz_1e21_V_per_m2": 0.85, "asymmetry": 0.01, "isotope": "25Mg", "quadrupole_coupling_size_MHz": 4.07, "highest_NQR_line_MHz": 1.22}, "Bi1": {"Vzz_1e21_V_per_m2": -8.9, "asymmetry": 0.84, "Vzz_axis": "along b", "isotope": "209Bi", "quadrupole_coupling_size_MHz": 90.8, "highest_NQR_line_MHz": 14.2}, "Bi2": {"Vzz_1e21_V_per_m2": 52.5, "asymmetry": 0.17, "Vzz_axis": "at 78° to its shortest bond (to Mg)", "isotope": "209Bi", "quadrupole_coupling_size_MHz": 536, "highest_NQR_line_MHz": 89.1}}}, "structure": {"cell": {"a": 16.731, "b": 4.802, "c": 7.675, "beta": 108.99}, "sites": [["Ba", "4i", 0.1344, 0, 0.5893], ["Sc", "2a", 0, 0, 0], ["Mg", "4i", 0.33, 0, 0.0093], ["Bi", "4i", 0.2002, 0, 0.2034], ["Bi", "4i", 0.4986, 0, 0.7427]], "relaxed_in": "r²SCAN+rVV10", "starting_structure": "a calculated one from the Alexandria database"}, "ground_state": {"method": "r²SCAN+rVV10", "program": "dft", "energy_above_hull_meV_per_atom": 27, "magnetic_order": "none"}, "notes_on_the_results": {"notes": ["By Löwdin's projections, Bi1's p orbital along the axis of Vzz holds 1.48 electrons, and the two across it 1.43 each on average; Bi2's p orbital along the axis of Vzz holds 1.16 electrons, and the two across it 1.40 each on average. These counts move charge from anions to cations, so they compare only between sites with like neighbours, and to about 0.03 electron. In our tests such counts followed large changes of a gradient, but not always those of about 10%.", "At Ba, Sc and Mg, a coarser mesh of k-points may change the gradient by up to a quarter, or by 0.04 × 10²¹ V/m² where it is small.", "Where the asymmetry is near 1, Vzz's sign and axis say little.", "The remaining notes are on the crystal's structure and ground state.", "Spin–orbit coupling takes the ground state's density of states at the Fermi level from 0.16 to 0.21 per eV per atom."]}, "run_times": {"this_property": ["r²SCAN+rVV10 single point with electric field gradients, 2 runs (9 atoms, 800 eV cutoff): 71 s (784 k-points) and 2.0 min (1,536 k-points) on 16 vCPUs (AMD EPYC).", "r²SCAN+rVV10 single point (9 atoms, 360 k-points): 20 s on 16 vCPUs (AMD EPYC).", "Together these used 57 vCPU-minutes."]}}